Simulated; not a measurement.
{"formula": "Ba4SnSb", "space_group": "I4_1/amd", "property": "orbital make-up of the electronic states", "method": {"name": "r²SCAN, with Löwdin's projections of the states", "program": "our DFT code", "known_error": "In our tests on 61 crystals, our DFT code and VASP agreed within 0.05 eV on a centre and 1 point on a share nine times in ten, but another choice of orbitals often changes a share by 10 to 60% of itself, and typically moves a centre by 0.1 eV, or by 0.3 for an early metal's d and 0.7 for a metal's p."}, "notes": ["Our DFT code projects the states on free atoms' orbitals, made orthogonal by Löwdin's method, and our own script averages over energy, so counts and shares are approximate.", "A shell's centre is the mean energy of the middle 80% of its filled states, over all its element's atoms, and its marks are the means around their 10% and 90% points. Its count includes its share of the bonds, so a formally empty shell has one too.", "Energies are from the Fermi level, and states are counted down to −17 eV. A shell may have gaps between its marks, so its centre is a mean and needn't be a level. Weight in a distant band can pull a mark far out, and the centre too.", "Densities of states are of both spins, and are converged to about 5%, except beside narrow peaks and in dips. Those at the Fermi level are averaged over about 0.1 eV, so beside a steep edge they take in its tail.", "The rest of the states lies in shells that aren't named, such as most elements' outer s, or in no orbital, as between the atoms. Most metals' empty p shells aren't projected on, so their neighbours' counts and shares take in part of that weight.", "The empty d shell of Ba is projected on for the shares, and not for the counts.", "The d shell of Ba is wide enough to take in part of the neighbours' states, so its weight at the Fermi level can be too high.", "These states are calculated without spin–orbit coupling, which would split Ba 5p, Sb 5p and Sn 5p."], "caution": "The crystal's structure or ground state is in some doubt; see the notes after the results.", "structure": {"origin_choice": 2, "cell": {"a": 8.329, "c": 16.69}, "sites": [["Ba", "16f", 0.2478, 0, 1], ["Sn", "4a", 0, 0.75, 0.125], ["Sb", "4b", 0, 0.25, 0.375]], "relaxed_in": "r²SCAN", "starting_structure": "a calculated one from the Alexandria database"}, "values": {"filled_shells": {"Ba 5p": {"electrons_per_atom": 6.0, "centre_eV": -14.72, "lower_mark_eV": -15.0, "upper_mark_eV": -14.5}, "Sn 5s": {"electrons_per_atom": 1.7, "centre_eV": -6.65, "lower_mark_eV": -6.8, "upper_mark_eV": -6.6}, "Sn 5p": {"electrons_per_atom": 4.4, "centre_eV": -1.24, "lower_mark_eV": -2.2, "upper_mark_eV": -0.9}, "Sb 5s": {"electrons_per_atom": 1.8, "centre_eV": -9.03, "lower_mark_eV": -9.1, "upper_mark_eV": -9.0}, "Sb 5p": {"electrons_per_atom": 4.9, "centre_eV": -2.31, "lower_mark_eV": -2.7, "upper_mark_eV": -1.6}}, "states_at_the_fermi_level_per_eV_per_atom": 0.33, "mean_states_per_eV_per_atom_in_ranges_from_the_fermi_level": {"−1.5 to 0 eV": 0.67, "−0.3 to 0 eV": 0.25, "0 to 0.3 eV": 0.61, "0 to 1.5 eV": 1.04}, "shares_at_the_fermi_level_percent": {"Ba 5d": 81, "Sn 5p": 4, "Sb 5p": 2, "Sn 5s": 2, "Sb 5s": 1, "the rest": 10}, "states_at_the_fermi_level_per_eV_per_atom_of_its_element": {"Ba 5d": 0.4, "Sn 5s": 0.031, "Sn 5p": 0.083, "Sb 5s": 0.025, "Sb 5p": 0.034}}, "ground_state": {"method": "r²SCAN", "program": "our DFT code", "energy_above_hull_meV_per_atom": 25, "magnetic_order": "ferromagnetic"}, "notes_on_the_results": {"notes": ["Within 1.5 eV of the Fermi level the density of states, per eV and atom and averaged over about 0.1 eV, is highest (1.83) at +1.30 eV. Within 1.5 eV of the Fermi level it is lowest (0.13) at −0.65 eV.", "The remaining notes are on the crystal's structure and ground state.", "DFT often gives a metal weak moments that the real one lacks, so this one's may not be real."]}, "run_times": {"this_property": ["Our DFT code, r²SCAN single point with density of states, 2 runs (12 atoms, 5×5×5 k-mesh, 9×9×9 k-mesh for the density of states, spin-polarised): 1.7 to 1.9 min each on 16 vCPUs (AMD EPYC).", "Of these, the runs added for the analysis of the shells (methods run: r²SCAN) used 27 vCPU-minutes.", "Of these, the runs added for the analysis of the Fermi level (methods run: r²SCAN) used 31 vCPU-minutes.", "A calculation may also rest on runs that weren't added for it."]}}